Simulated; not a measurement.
{"title": "A matched pair for the selective deposition of SiO₂: Si(OH)(OtBu)₃, with no inhibitor, on Cu(111) and on SiOCH", "precursor": "Si(OH)(OtBu)₃ [tris(tert-butoxy)(hydroxy)silane]", "series": ["Selective deposition: each precursor, with no inhibitor, on two surfaces. The first is bare Cu(111), and the second is methylated amorphous SiO₂ (a model of SiOCH), with 2.8 Si–CH₃ and 1.4 OH per nm²"], "method": "Plane-wave PAW DFT, on periodic slabs. Learned potentials quenched any glass and proposed the poses and paths, and r²SCAN+rVV10 refined the lowest, so it gives the structures, bond lengths and charges. The other functionals' energies are single points on those structures, with hybrids only where the slab has a gap. A lower pose or path may exist, and only a few sorts of first reaction were searched.", "known_errors": "Such calculations failed our test of whether they predict a measured selectivity. A kinetic rule, which we fixed beforehand, turned their energies into a call of growth on one surface, on the other, or with no selectivity. It was right for 22 of 50 published cases (44%), where always saying “no selectivity” is right for 25. Of the 25 selective cases it got 6 and had 3 backwards, and it called 9 of the other 25 selective. Where all the functionals agreed it was right for 19 of 38. On 24 further cases it got 11, as does that same guess. This tests the slabs, the energies and that rule together, and says nothing of any one energy's accuracy. The simpler comparisons of rates that are given here weren't tested themselves, and neither they nor the methods' agreement should be read as a forecast of whether or where a film grows. Each surface is one small, ideal patch, which is taken to stay as it is. A rate is that of the most reactive site that was found, however scarce, so a face with few such sites can seem as reactive as one with many. Steps, grain boundaries, dirt, later reactions, the precursor's decomposition in the gas and the growth of nuclei are left out, so a ratio of first steps' rates isn't a film's selectivity. This method's transition states missed our check against measurements: r²SCAN+rVV10 put 18 of 19, mostly of small molecules on silicon and metals, lower against the gas than experiments do, and was off by 0.38 eV on average (76% of their mean size, or 3.7 decades in a rate at 250 °C), and rev-vdW-DF2 by 0.30 eV (59%). A second check judged r²SCAN+rVV10's mean errors by pass marks that we fixed beforehand. Its measurements are mostly of small molecules, and its desorptions mostly of weakly bound ones, near 200 K. The 55 free-energy barriers to desorption from metals were 22% off, mostly too high, which passes, but is no better than guessing one value for all (rev-vdW-DF2 was 30% off, mostly too low, and misses). Without Au and Ag r²SCAN+rVV10's error is 32%, which would miss. The 31 on bare oxides and graphite were 18% off, which passes (rev-vdW-DF2 was 29% off, and misses). The 20 prefactors of desorption were 1.5 decades off, mostly too high, which only just passes, but is no better than guessing one value for all. The 16 free-energy barriers to a first reaction on metals were 26% off, mostly too low, which misses (rev-vdW-DF2 was 26% off, mostly too low, and misses). The 14 free-energy barriers to a layer's decomposition on metals were 51% off, mostly too high, which misses, and is no better than guessing one value for all (rev-vdW-DF2 was 50% off, and misses). The worst was four times too high, in a perfect layer that left its fragments no free site, and 3 more layers gave no value. The 10 chances that a precursor reacts at a collision were 4.2 decades off, too high in 8, which misses, and is no better than guessing one value for all (rev-vdW-DF2 was 4.0 decades off, too high in 8, and misses). About half of those references are our estimates from the dose that saturates a face, whereas the calculation is for its best site. The 12 chances that H₂ or CH₄ reacts at a collision with a metal were 1.6 decades off, too high in 12, which passes (rev-vdW-DF2 was 1.0 decades off, too high in 10, and passes). The 43 full layers' densities were 27% off, which misses. On metals the outcome was right for 42 of 43 molecules that react on heating, and 18 of 27 that leave whole, which misses. Another 5 of its slowest cases hadn't ended. No rate was checked for a precursor of Mo, Ru or Hf, on a native oxide, or for any precursor on a layer. The SiOCH slab may not be in its lowest form. ", "definitions": "Energies are electronic ones, in eV, with no zero-point term. A binding energy, a top and a reaction energy count from the surface and the molecule apart, and are negative where they lie lower. A reaction's top is its highest saddle, or what stands in for one, and its products may lie higher still. Its barrier is that top above the whole molecule's bound state, as it's given. No barrier was searched between that state and the gas or a path's start, so the desorption barrier is taken as the binding's size. A reaction's values are those of the site where its path was followed, and its product may lie lower at another. A table of the fastest reaction's rates takes each method's own fastest at each temperature. A star marks what is bound to the surface, and ·H a molecule or ligand that has taken up a hydrogen.", "rates": {"about": "Rates are by transition-state theory, from each named method's energies on r²SCAN+rVV10's structures, with a value for each temperature. The spread is the range of the methods' logarithms. rev-vdW-DF2 and optB88-vdW are close kin, so their agreement shows little. Gases are ideal, with their translation, rigid rotation, symmetry number and spin. Calculated vibrations are r²SCAN+rVV10's harmonic ones, of the whole molecule and of the surface's light atoms that it engages. A small imaginary one counts as real, and any under 50 cm⁻¹ is raised to that. Estimated vibrations come from a rule of ours, which turns a gas's rigid motions into soft vibrations and is fitted to calculated ones, so their prefactors are only typical ones. On 919 calculated states, most of them outside that fit, it misses the free energy's thermal part by 12% on average (about 13-fold in a rate at 280 °C), and by far more with bulky ligands, so it's shifted to match a like calculated state where there is one. Every site is taken to cover 0.2 nm², to match the calculated one, to ignore its neighbours and to trap each molecule that strikes it while it's empty. Desorption follows from that by detailed balance. “At once” marks a constant over kT/h, about 10¹³ s⁻¹, where this theory fails and no spread is given. A reaction's rate is how fast an unreacted site is converted for good, if that were its only reaction. A product can fall back until its by-product leaves, or until a further step uses it up, which is assumed to take a second. Only the time that a site spends unreacted is counted, so a rate can exceed that step's. An H atom that splits off an arriving molecule on a metal is assumed not to return. The rate includes the wait for a molecule, so it can't exceed the collisions, and methods that all reach that limit may still differ on the barrier. Tunnelling, other conformers and a weakly bound molecule's free gliding are left out, so the spread isn't the whole error. These are single steps on an ideal face, and not rates of growth.", "celsius": [150, 250, 350], "pressures_Pa": {"precursor": 10}}, "surfaces": {"Cu(111)": {"is": "bare Cu(111)", "work_function_eV": {"r²SCAN+rVV10": 4.94}}, "SiOCH": {"is": "methylated amorphous SiO₂ (a model of SiOCH), with 2.8 Si–CH₃ and 1.4 OH per nm²", "note": "This is one patch of 1.5 nm² of one glass, whose sites differ from each other and from other patches'. It has strained small rings, and hollows about 5 Å deep. Its methyls are all on top, where a real low-k film also has them inside, and often pores.", "slab's_band_edges_from_the_vacuum_eV": {"r²SCAN+rVV10": {"highest_filled": -7.73, "lowest_empty": -1.43}, "HSE06-D3(BJ)": {"highest_filled": -8.57, "lowest_empty": -1.24}}}}, "precursor_on_the_clean_surfaces": {"Cu(111)": {"cell": "1.48 nm², 108 atoms before the gas, 3×3 k-points and 540 eV", "whole_molecule": {"held_by": "1 bond between its O and the face's Cu", "shortest_distances_Å": {"its O to the face's Cu": 2.11}, "bader_charge_of_the_bound_molecule_e": -0.05, "binding_energy_eV": {"r²SCAN+rVV10": -1.31, "rev-vdW-DF2": -0.94, "optB88-vdW": -1.22, "spread": "0.37 eV (28%)"}, "vibrations": "calculated", "desorption": {"log10_prefactor_per_second_at_250_C": 18.3, "log10_rate_constant_per_second": {"r²SCAN+rVV10": [3.4, 6.3, 8.2], "rev-vdW-DF2": [7.8, 9.9, 11.2], "optB88-vdW": [4.4, 7.1, 8.9], "spread": [4.4, 3.6, 3.0]}}}, "fastest_reaction_by_r²SCAN+rVV10_at_250_C": {"equation": "Si(OH)(OtBu)₃ → C₁₂H₂₇O₄Si* + H*, by O–H scission", "doubts": ["Some of these results are doubtful; see the notes after them."], "sort": "scission of its O–H bond", "lengths_at_its_top_Å": {"O–H, parting": 1.36}, "bader_charge_of_the_gas's_atoms_at_its_end_e": -0.99, "barrier_eV": {"r²SCAN+rVV10": 0.89, "rev-vdW-DF2": 0.97, "optB88-vdW": 1.01, "spread": "0.12 eV (13%)"}, "reaction_energy_eV": {"r²SCAN+rVV10": -1.91, "rev-vdW-DF2": -1.18, "optB88-vdW": -1.46, "spread": "0.73 eV (38%)"}, "vibrations": "calculated", "log10_prefactor_per_second_at_250_C": 12.7, "notes_on_the_results": {"doubts": ["Its reaction energy is that of a lower form of the product, to which no way was calculated."]}}, "log10_rate_of_the_fastest_reaction_per_site_per_second": {"r²SCAN+rVV10": [3.9, 3.6, 2.9], "rev-vdW-DF2": [-0.3, -0.6, -0.7], "optB88-vdW": [2.5, 1.8, 1.3], "spread": [4.2, 4.2, 3.6]}, "other_reactions": [{"equation": "Si(OH)(OtBu)₃ → C₁₂H₂₇O₄Si* + H*, by C–H scission", "doubts": ["Some of these results are doubtful; see the notes after them."], "r²SCAN+rVV10": {"reaction_energy_eV": -0.69}, "notes_on_the_results": {"doubts": ["Its reaction energy is that of a lower form of the product, to which no way was calculated."]}}, {"equation": "Si(OH)(OtBu)₃ → Si(OtBu)₃* + OH*", "doubts": ["Some of these results are doubtful; see the notes after them."], "r²SCAN+rVV10": {"reaction_energy_eV": -0.45}, "notes_on_the_results": {"doubts": ["At 250 °C its product mostly falls back.", "Its reaction energy is that of a lower form of the product, to which no way was calculated."]}}]}, "SiOCH": {"cell": "1.45 nm², 109 atoms before the gas, 1×1 k-points and 540 eV", "whole_molecule": {"held_by": "1 hydrogen bond between its O and the face's H and 1 hydrogen bond between its H and the face's O", "shortest_distances_Å": {"its O to the face's H": 1.7, "its H to the face's O": 1.88}, "bader_charge_of_the_bound_molecule_e": 0.03, "binding_energy_eV": {"r²SCAN+rVV10": -1.09, "rev-vdW-DF2": -0.99, "optB88-vdW": -1.37, "HSE06-D3(BJ)": -1.19, "ωB97M-V": -1.14, "spread": "0.38 eV (35%)"}, "vibrations": "calculated", "desorption": {"log10_prefactor_per_second_at_250_C": 19.9, "log10_rate_constant_per_second": {"r²SCAN+rVV10": [8.2, 10.4, 11.9], "rev-vdW-DF2": [9.3, 11.4, 12.7], "optB88-vdW": [4.8, 7.7, 9.7], "HSE06-D3(BJ)": [7.0, 9.5, 11.2], "ωB97M-V": [7.5, 9.9, 11.5], "spread": [4.5, 3.7, 3.0]}}}, "fastest_reaction_by_r²SCAN+rVV10_at_250_C": {"equation": "O–H* + Si(OH)(OtBu)₃ → O–Si(OH)(OtBu)₂* + tBuOH", "sort": "exchange of its OtBu with the face's O–H", "lengths_at_its_top_Å": {"O–H, parting": 1.41, "Si–O, parting": 1.78, "H–O, forming": 1.06, "Si–O, forming": 2.14}, "barrier_eV": {"r²SCAN+rVV10": 1.18, "rev-vdW-DF2": 1.15, "optB88-vdW": 1.12, "HSE06-D3(BJ)": 1.25, "ωB97M-V": 1.19, "spread": "0.13 eV (11%)"}, "reaction_energy_with_the_by_product_in_the_gas_eV": {"r²SCAN+rVV10": -0.55, "rev-vdW-DF2": -0.49, "optB88-vdW": -0.69, "HSE06-D3(BJ)": -0.67, "ωB97M-V": -0.6, "spread": "0.20 eV (36%)"}, "the_same_with_the_product_settled_to_a_lower_form_which_the_rates_do_not_use_eV": {"r²SCAN+rVV10": -0.7, "rev-vdW-DF2": -0.65, "optB88-vdW": -0.88, "HSE06-D3(BJ)": -0.87, "ωB97M-V": -0.75, "spread": "0.23 eV (33%)"}, "desorption_barrier_of_the_by_product_eV": {"r²SCAN+rVV10": 0.57, "rev-vdW-DF2": 0.48, "optB88-vdW": 0.75, "HSE06-D3(BJ)": 0.54, "ωB97M-V": 0.64, "spread": "0.27 eV (47%)"}, "vibrations": "calculated", "log10_prefactor_per_second_at_250_C": 11.8}, "log10_rate_of_the_fastest_reaction_per_site_per_second": {"r²SCAN+rVV10": [-5.8, -5.5, -5.3], "rev-vdW-DF2": [-6.5, -6.1, -5.8], "optB88-vdW": [-1.8, -2.2, -2.5], "HSE06-D3(BJ)": [-5.4, -5.2, -5.0], "ωB97M-V": [-5.2, -5.0, -4.9], "spread": [4.7, 3.9, 3.3]}, "other_reactions": [{"equation": "OH* + Si(OH)(OtBu)₃ → C₁₂H₂₇O₄Si* + H₂O", "r²SCAN+rVV10": {"reaction_energy_with_the_by_product_in_the_gas_eV": -0.56, "the_same_with_the_product_settled_to_a_lower_form_which_the_rates_do_not_use_eV": -0.67}}, {"equation": "Si(OH)(OtBu)₃ → C₁₂H₂₇O₄Si* + H*, by O–H scission, opening one of the face's Si–O bonds", "doubts": ["Some of these results are doubtful; see the notes after them."], "r²SCAN+rVV10": {"reaction_energy_eV": -1.79}, "notes_on_the_results": {"doubts": ["A path with a saddle 0.44 eV lower was passed over, for its poorer product or its other stages.", "Its reaction energy is that of a lower form of the product, to which no way was calculated."]}}, {"equation": "O–H* + Si(OH)(OtBu)₃ → O–Si(OtBu)₃* + H₂O", "r²SCAN+rVV10": {"reaction_energy_with_the_by_product_in_the_gas_eV": -0.66}}]}}, "comparison": {"about": "These are calculated steps on ideal slabs, and no forecast of whether or where a film grows, even where the methods agree. A rule that we built on such steps called 22 of 50 published cases of selective deposition rightly (44%), where always saying “no selectivity” gets 25. What follows comes from the same states as the rates above. The precursor's uptake is how often an empty site gains it for at least a second. Where the bound molecule stays that long, every collision is assumed to count, less any that a calculated saddle before that state turns back. Otherwise it's the collisions times the chance of its likeliest reaction that leaves its central atom there. It has a range where a product can fall back or carry that atom off, or where the whole molecule, if it ignored its neighbours, would fill most sites but leaves within a second, as the further step that uses that state up takes a second or no time. Where r²SCAN+rVV10 has a by-product leave within that second, its calculated exit is the further step, and gives no range.", "log10_of_the_precursor's_uptake_on_Cu(111)_over_that_on_SiOCH": {"r²SCAN+rVV10": [9.9, 9.1, 8.2], "rev-vdW-DF2": [6.3, 5.5, 5.1], "optB88-vdW": [4.4, 4.1, 3.8], "spread": [5.5, 5.0, 4.4]}, "at_250_C": "By r²SCAN+rVV10, on Cu(111) the precursor is taken up by reacting (Si(OH)(OtBu)₃ → C₁₂H₂₇O₄Si* + H*, by O–H scission), at about 10^4 s⁻¹. On SiOCH the precursor is taken up by reacting (O–H* + Si(OH)(OtBu)₃ → O–Si(OH)(OtBu)₂* + tBuOH), at about 10^-5 s⁻¹. Its calculated uptake is at least tenfold faster on Cu(111) by all 3 methods."}, "run_times": {"about": "Measured hours of all the calculations that this pair draws on, most of which other records share. A card is a GPU.", "programs": ["dft", "dft", "PET-MAD-S 1.6.0", "simple-dftd3 1.7"], "r²SCAN+rVV10": {"core_hours": 1333.86}, "rev-vdW-DF2": {"core_hours": 102.49}, "optB88-vdW": {"core_hours": 88.3}, "HSE06-D3(BJ)": {"core_hours": 37.95}, "ωB97M-V": {"core_hours": 116.94, "card_hours": 0.01}, "searches, and other runs": {"core_hours": 284.68, "card_hours": 0.15}}}